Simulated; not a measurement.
{"formula": "C12H20Cl2CuN4O12", "space_group": "P-1", "property": "band gap", "method": {"name": "HSE06, without phonons or spin–orbit coupling", "program": "dft", "known_error": "In our tests on nine magnetic oxides of copper, HSE06's gap was always wider than the measured one, by 1.4 eV on average."}, "notes": ["The least direct gap is taken within one spin.", "Excitations within a partly filled d shell can absorb light far below this gap.", "Coordinates of k are in the reciprocal axes of the conventional cell.", "The remaining notes are on the crystal's structure and ground state.", "r²SCAN+rVV10 can choose the wrong magnetic order, or give one to a crystal that really has none."], "caution": "The crystal's structure or ground state is in some doubt; see the notes after the results.", "structure": {"cell": {"a": 6.904, "b": 8.054, "c": 9.38, "alpha": 89.57, "beta": 71.03, "gamma": 74.75}, "sites": [["N", "2i", 0.1593, 0.1661, 0.0321], ["N", "2i", 0.2564, 0.8724, 0.8381], ["H", "2i", 0.0279, 0.1557, 0.3197], ["H", "2i", 0.1166, 0.6239, 0.6446], ["H", "2i", 0.2243, 0.4732, 0.9353], ["H", "2i", 0.402, 0.3892, 0.0332], ["H", "2i", 0.3715, 0.9392, 0.1981], ["H", "2i", 0.4451, 0.0963, 0.7015], ["H", "2i", 0.4206, 0.7042, 0.4887], ["H", "2i", 0.4332, 0.1914, 0.4324], ["H", "2i", 0.4414, 0.4031, 0.3931], ["H", "2i", 0.5003, 0.3723, 0.832], ["Cu", "1a", 0, 0, 0], ["C", "2i", 0.0718, 0.7389, 0.7211], ["C", "2i", 0.2696, 0.7844, 0.7206], ["C", "2i", 0.3176, 0.2, 0.9312], ["C", "2i", 0.3648, 0.3693, 0.931], ["C", "2i", 0.4662, 0.0628, 0.8101], ["C", "2i", 0.465, 0.7224, 0.5877], ["O", "2i", 0.0421, 0.309, 0.137], ["O", "2i", 0.1284, 0.341, 0.708], ["O", "2i", 0.1152, 0.8223, 0.1845], ["O", "2i", 0.1244, 0.1028, 0.5639], ["O", "2i", 0.1639, 0.6419, 0.3766], ["O", "2i", 0.4528, 0.8923, 0.8396], ["Cl", "2i", 0.0053, 0.7544, 0.3236]], "relaxed_in": "r²SCAN+rVV10", "starting_structure": "a measured one from the Crystallography Open Database"}, "values": {"band_gap_eV": 3.6, "gap_type": "between opposite spins", "valence_top_at": "zone-boundary point k = (0, 0.5, −0.5)", "conduction_bottom_at": "zone-boundary point k = (0, 0.5, 0)", "least_direct_gap_eV": 4.19, "least_direct_gap_at": "zone-boundary point k = (0.5, 0.5, 0)", "sizes_of_the_largest_moments_within_atomic_spheres_μB": {"Cu": 0.7}}, "ground_state": {"method": "r²SCAN+rVV10", "program": "dft", "energy_above_hull_meV_per_atom": 672, "band_gap_eV": 1.54, "magnetic_order": "ferromagnetic", "kind_of_order_is_decided_in_this_method": false}, "notes_on_the_results": {"notes": ["The valence top is in the majority spin, and the conduction bottom in the other.", "The remaining notes are on the crystal's structure and ground state.", "The magnetic order is undecided, since the lowest states are too close to rank with confidence."]}, "run_times": {"this_property": ["HSE06 single point with band energies (51 atoms, 18 k-points, bands at 7 k-points, spin-polarised): 1.9 min on 16 vCPUs (Intel Xeon)."]}}